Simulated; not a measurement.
{"formula": "KCaF3", "space_group": "Pnma", "property": "point defect", "of": {"defect": "interstitial K"}, "method": {"name": "r²SCAN supercell at one k-point, searched from several starting structures in PBEsol, relaxed in VASP, given its energies by single points in our DFT code, corrected for its size, and set against HSE06's band edges", "program": "VASP 6.6.1 for the supercells' structures, with our DFT code for their energies, our DFT code for the band edges and the permittivity, and pydefect 0.10.1 for the correction", "known_error": "This sort of defect wasn't checked systematically, but donors' levels deeper than 0.1 eV were 0.4 eV from measured ones on average, and anion vacancies' 0.6 eV; formation energies were 0.5 eV off for Schottky and Frenkel pairs, nearly all in halides, and a like calculation of neutral oxygen vacancies was 0.8 eV off. All those tests but the oxygen vacancies' had VASP's energies for the supercells, and not our DFT code's. The cells weren't relaxed again in our DFT code, which would usually change the energies only slightly."}, "notes": ["Charges from +1 to −1 were calculated, in a supercell of 80 atoms whose images lie 12.2 Å apart. There, at one mean-value k-point, away from Γ, VASP relaxed six defect structures with PBEsol, and then, with r²SCAN, the best at each charge that the defect held. A relaxation stops, often at its first step in the second functional, once it is predicted to gain under 4 meV more in the first or 8 meV in the second, and that gain is counted. One that runs out of steps may have up to 50 meV left. The size correction (after Kumagai and Oba) uses a static permittivity of 7.2 to 10.0 by axis.", "Only its likeliest places were calculated, so a lower one may have been missed. Only the nearest neighbours are listed, so longer bonds may be left out. HSE06 often makes so wide a gap too narrow, by a few tenths of an eV or, in the widest, by over 2 eV, so levels may lie further from one edge or both than is given, and one just inside the true gap may be missed. The edges' error also passes into the formation energies of charged states, and of those with a shallow or localised carrier.", "The remaining notes are on the crystal's structure and ground state.", "The gap of a halide in r²SCAN is typically 25 to 35% too narrow, by our tests."], "caution": "Some of these results are doubtful; see the notes after them.", "structure": {"cell": {"a": 6.227, "b": 8.697, "c": 6.113}, "sites": [["K", "4c", 0.0422, 0.25, 0.4891], ["Ca", "4a", 0, 0, 0], ["F", "4c", 0.4719, 0.25, 0.5831], ["F", "8d", 0.2096, 0.5443, 0.708]], "relaxed_in": "r²SCAN", "starting_structure": "a calculated one from the Materials Project"}, "values": {"host_band_gap_eV": 8.96, "stable_charges": [1, 0], "further_charges_may_be_stable": true, "transition_levels": [{"charges": "+1/0", "above_valence_band_eV": null, "below_conduction_band_eV": null}], "formation_energy_with_fermi_level_at_valence_band_top_eV": {"+1": -5.5, "0": null}, "formation_energy_with_fermi_level_in_mid_gap_eV": -1.02, "growth_for_these_energies": {"favours_the_defect": "most", "chemical_potentials_from_elements_at_0_K_eV": {"K": 0.0}, "in_equilibrium_with": ["elemental K"]}, "opposite_growth": {"chemical_potentials_from_elements_at_0_K_eV": {"K": -4.77}, "in_equilibrium_with": ["F₂ gas at 1000 K and 1 bar", "solid KF from the Materials Project"], "adds_to_formation_energy_eV": 4.77}, "unpaired_electrons": {"+1": 0, "0": 1}}, "ground_state": {"method": "r²SCAN", "program": "our DFT code", "energy_above_hull_meV_per_atom": 1, "magnetic_order": "none"}, "notes_on_the_results": {"notes": ["Aligned by the mean electrostatic potential, HSE06's valence-band top lies 1.04 eV below r²SCAN's, and its conduction-band bottom 0.26 eV above r²SCAN's, whose gap is 7.66 eV with the supercell's settings. Unless it is said below, a deep level stays put while those edges move, so its depth changes by that edge's shift.", "The formation energies and levels are from single points in our DFT code with r²SCAN, at the same k-point, on the structures that VASP relaxed: the perfect cell's and the defect's at a charge of +1, and also as the trapped electron distorts it. The elements' energies are our DFT code's too, as the chemical potentials are. The structures, the spins, the orbitals that decide which states count and the relaxation that follows a capture are VASP's. So are r²SCAN's own gap and band edges above.", "It isn't known whether the defect can turn negative.", "At a charge of +1, it has 8 F at 2.50 to 2.96 Å and 1 K at 2.66 Å, and one K atom has moved 1.1 Å away from it. At a charge of 0 the defect has the localised electron. 31% of its orbital is on one K, with 27% in all on two more K and 8% on one Ca, up to 5.0 Å away. The first K's 9 bonds to F, of 2.59 to 3.12 Å, change by between −0.25 and +1.55 Å. The K moves 1.00 Å relative to those neighbours.", "These energies put the crystal 1 meV per atom above its competing phases of other formulas, which is within the functional's error, so it is taken as level with them, which narrows the chemical potentials' range or fixes them.", "The following capture's numbers are only for information, and aren't settled, since the energy of one of its two charges isn't. At a charge of 0 the defect can capture a hole from the valence-band top, which frees 7.95 eV. The atoms then move, by 8.7 amu^½ Å in mass-weighted distance, and give 1.94 eV to phonons, so the emission peaks at 6.01 eV. Of that relaxation, 0.62 eV is the correction for the cell's size, mostly for the ions' polarisation beyond it. The motion and its forces are only those within the cell. By the forces that set off that motion, the phonons' mean energy is 31 meV, and so the Huang–Rhys factor is 63. That makes the band 0.58 eV wide at half its height in the cold, and 0.79 eV at 300 K. The two states' parabolas cross 4.6 eV up, which is the classical barrier to capture without light. Any error in HSE06's gap passes into these energies.", "At a charge of 0 the electron is loosely trapped. In our tests such ones came out up to 1.1 eV deeper than in HSE06, so that charge's energy and levels aren't settled.", "These numbers aren't settled, and are only for information. With the Fermi level at the valence-band top, the formation energy came out at 2.45 eV at a charge of 0. A localised carrier's energy is from an orbital of the distorted cell without it, and moves with its band edge from r²SCAN to HSE06. Counted from the valence-band top, the runs put the level (+1/0) at 7.95 eV.", "F₂ is taken as no richer than at 1000 K and 1 bar, and all else is at 0 K. With the Fermi level less than 5.50 eV above the valence-band top its energy is below zero, so it would form until it had pushed the Fermi level back.", "The remaining notes are on the crystal's structure and ground state.", "Learned potentials relaxed some other structures of this formula and put them higher, and DFT didn't calculate them, so one may still be lower."]}, "run_times": {"this_property": ["Our DFT code, r²SCAN single point (20 atoms, 36 k-points): 8 s on 4 vCPUs (AMD EPYC).", "Our DFT code, HSE06 single point with band energies (20 atoms, 3×3×3 k-mesh, bands at 2 k-points): 80 s on 16 vCPUs (AMD EPYC).", "Our DFT code, r²SCAN single point with band energies (20 atoms, 64 k-points, bands at 4 k-points): 18 s on 4 vCPUs (AMD EPYC).", "Our DFT code, r²SCAN DFPT Γ-point phonons, permittivity and Born charges with their ground state (20 atoms, 36 k-points, further k-points of its own for the field's response): 34 s on 16 vCPUs (AMD EPYC).", "pydefect, finite-size charge corrections, 10 runs: 2 to 4 s each on 4 vCPUs, summing to 24 s.", "Our DFT code, r²SCAN single point, 3 runs (1 k-point): from 69 s to 83 s (both of those: 81 atoms, charged cell) on 4 vCPUs (Intel Xeon), summing to 3.8 min.", "Our DFT code, r²SCAN single point with band energies (20 atoms, 64 k-points, bands at 14 k-points): 45 s on 4 vCPUs (Intel Xeon).", "Its runs, timed or not, include those on the perfect crystal, and any on an element, but not those behind its hull of competing phases."]}}